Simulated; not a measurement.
{"formula": "LiAg3O2", "space_group": "Ibam", "property": "electronic permittivity and Born charges", "method": {"name": "HSE06 perturbation theory, with the ions held, on the structure from r²SCAN", "program": "dft", "known_error": "In our tests of HSE06 on 19 crystals without moments, the electronic permittivity was typically 2% from the measured one, and at worst 35% too low."}, "notes": ["The indices and the reflectance, at normal incidence, hold well below the gap and above the vibrations, and the polarisability is by Clausius and Mossotti's relation. A single permittivity is a mean over directions, and the single index and the reflectance follow from the mean electronic permittivity. The principal indices are listed lowest first, and the birefringence is their spread.", "Tensors have x along a and y in the plane of a and b, and a Born tensor is that of the atom at its site's listed position, with a row for each direction of the field. An element's sites are numbered in the structure's order.", "The structure's stability wasn't tested in HSE06.", "The remaining notes are on the crystal's structure and ground state.", "r²SCAN puts Cu's and Ag's filled d levels too high, so such a compound's gap is typically 0.8 to 1.5 eV too narrow, and can close."], "caution": "Some of these results are doubtful; see the notes after them.", "values": {"electronic_permittivity": 6.0, "refractive_index": 2.45, "principal_refractive_indices": [2.404, 2.457, 2.488], "birefringence": 0.083, "reflectance_below_the_gap": 0.177, "electronic_polarisability_Å3_per_formula_unit": 12.5, "electronic_permittivity_tensor": [[5.78, 0, 0], [0, 6.04, 0], [0, 0, 6.19]], "born_charges_e": [{"site": "Li", "mean": 1.18, "tensor": [[1.23, 0, 0], [0, 1.2, 0], [0, 0, 1.12]]}, {"site": "Ag1", "mean": 0.97, "tensor": [[1.43, -0.55, 0], [-0.85, 0.86, 0], [0, 0, 0.62]]}, {"site": "Ag2", "mean": 0.92, "tensor": [[0.53, 0.02, -0.09], [0.17, 1.0, 0.65], [0.05, 0.69, 1.22]]}, {"site": "O", "mean": -1.99, "tensor": [[-1.86, 0.28, 0], [0.24, -2.03, 0], [0, 0, -2.09]]}]}, "structure": {"cell": {"a": 5.963, "b": 9.948, "c": 5.657}, "sites": [["Li", "4a", 0, 0, 0.25], ["Ag", "4d", 0.5, 0, 0], ["Ag", "8e", 0.25, 0.25, 0.25], ["O", "8j", 0.1808, 0.0959, 0]], "relaxed_in": "r²SCAN", "starting_structure": "a measured one from the Crystallography Open Database"}, "ground_state": {"method": "r²SCAN", "program": "dft", "energy_above_hull_meV_per_atom": 0, "magnetic_order": "none"}, "notes_on_the_results": {"notes": ["Where the gap without exact exchange is narrow or closed, as it is here, HSE06's electronic permittivity can be far off."]}, "run_times": {"this_property": ["HSE06 single point (12 atoms, 48 k-points): 11 s on 16 vCPUs (AMD EPYC).", "HSE06 DFPT permittivity and Born charges with their ground state (12 atoms, 48 k-points, further k-points of its own for the field's response): 2.5 min on 16 vCPUs (AMD EPYC).", "Together these used 43 vCPU-minutes."]}}